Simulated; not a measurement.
{"reaction": "[Ce(H₂O)₈]³⁺ + H₃SiO₄⁻ ⇌ [Ce(H₃SiO₄)(H₂O)₇]²⁺ + H₂O", "what": "Binding of H₃SiO₄⁻, to give Ce(III) with 1 × silicate, at a net charge of +2", "ligand": {"name": "silicate", "as_a_neutral_molecule": "H₄SiO₄", "SMILES_without_its_movable_protons,_and_with_its_donors_numbered": "[O-:1][Si]([O-:2])([O-:3])[O-:4]"}, "about": "An equilibrium in water at 25 °C and infinite dilution, of the sort that decides what wet etches, cleans and polishes dissolve and keep in solution. A complex here has one central atom, and is given in its lowest form found, with whatever number of bound waters that has. Ions and ligands are crossed to fill series, so many of these species would really precipitate, polymerise or react further, or form too slowly to be seen, and none of that is considered.", "series": ["Binding of H₃SiO₄⁻, to give M(III) with 1 × silicate, at a net charge of +2", "Binding of L, with a charge of −1, to give Ce(III) with 1 × L, at a net charge of +2", "Binding of H₃SiO₄⁻, to give Ce(III) with n × silicate, at a net charge of +3 − n"], "method": {"solvent": "There are two models of the water, both inside a continuum. The fuller one gives each solute 12 explicit outer waters, beyond any that are bound to its centre. The other has no outer waters. The continuum has no hydrogen bonds, and hydrates small or highly charged ions too weakly, so without outer waters a reaction that neutralises charge is often too favourable by many powers of ten.", "structures": "The learned potential OrbMol-v2, with a cheap continuum and corrections from DFT, searched the number of bound waters, the donors, the protons' places, the shape and the conformation. The lowest forms were then relaxed in B3LYP-D4 by PySCF, in C-PCM water with SMD's radii, with def2-SVP on H to F, def2-TZVP on heavier atoms (less the main groups' f functions), and diffuse functions on N, chalcogens and halogens. They were ranked by their free energy in ωB97M-V, the main method, less 8 kJ/mol for each bound water, which is our estimate of its gain from outer waters. The lowest was given outer waters, as were any close second and any likely form with one or two more bound waters, which may last only among outer ones. The lowest of those was then taken, by that method and the potential's vibrations, or by DFT's own where those were in doubt. It's used in every method. The model with no outer waters uses the form from which that cluster was begun, which needn't be its own lowest. Except under its clusters, a species is described below as it is with no outer waters.", "outer_waters": "The learned potential searched about 250 arrangements of the outer waters on that form, and B3LYP-D4 relaxed the whole of the likeliest cluster in which the solute keeps its protons and ligands. Its vibrations are from one-sided differences of DFT's forces, less the potential's estimate of their anharmonic error. A solute X has the chemical potential of X(H₂O)₁₂, less that of (H₂O)₁₂ at a twelfth of the liquid's concentration. One minimum so stands for the liquid's many arrangements. Bound waters may come off as it relaxes, which leaves more than 12 outer ones, and those further ones are subtracted at water's own chemical potential. The solute's conformation isn't searched again among the waters, so it may keep an inner hydrogen bond that they would really open. A free ligand, or an ion with only water's ligands, usually has the mean of two or three independent searches. Any CCSD(T) value with outer waters is ωB97M-V's, plus what CCSD(T) changes in the reaction without them, in which each proton is for this counted as H₃O⁺ less H₂O. There is none if a species has another form among the waters.", "free_energies": "All methods share the terms for nuclear motion: a rigid rotor with B3LYP-D4's unscaled harmonic vibrations, from differences of its forces, with Grimme's free-rotor entropy for modes under about 100 cm⁻¹. Small imaginary wavenumbers, which waters' nearly free turns often give, count as real. The terms include the spin's multiplicity and the symmetry number, which for a complex and its clusters is that of its donors on the nearest ideal polyhedron, halved if it's chiral and its ligand isn't. A linear complex has the whole molecule's, if that is larger. Other forms, conformers and orbital degeneracy aren't counted. Solutes are at 1 mol/L, and water is the pure liquid.", "stand_ins": "So it searched again, with a closed-shell element standing in for the centre, for the forms and outer waters of [Ce(H₂O)₈]³⁺, and for the forms and outer waters of [Ce(H₃SiO₄)(H₂O)₇]²⁺. DFT relaxed both results with the real element, and the second was taken if it was clearly lower or a new form.", "energies": "Final energies are single points by PySCF, in the def2-TZVPD basis with density fitting, in SMD's continuum of water at 25 °C, with SMD18's radii for Br and I and at least 2 Å for each metal. Elements past Kr have def2's scalar-relativistic core potentials, and there is no other relativity, no spin–orbit coupling and no counterpoise correction. The second continuum is C-PCM, with 1.2 times the van der Waals radii (1.32 Å for H, and at least 2.4 Å for metals) and no surface tensions. The values in a vacuum are on the same structures. There most ions with two or more negative charges don't bind their last electrons, which only the basis holds in. Ce has def2-TZVP, with no diffuse functions. Open shells are unrestricted. Several fillings of the centre's open shell were tried where its levels lie close. ", "water": "With outer waters, a water molecule's chemical potential is the step from (H₂O)₁₂ to (H₂O)₁₃, by the means of about 16 searches of each. Without them, it's that of one molecule in the continuum, at 55.34 mol/L.", "properties": "Charges, spins and Wiberg's bond orders are of ωB97M-V's orbitals in SMD, in intrinsic atomic orbitals that are built on the free atoms' Hartree–Fock orbitals. The frontier levels are that calculation's too, where the lowest empty one is often a diffuse state, and the dipole is about the centre of mass.", "tests": "Of 464 species that were searched again with twice the starts, 13 came out over 14 kJ/mol lower with outer waters, which is 2.5 powers of ten in a constant, and 13 as much higher. The largest fall was 25 kJ/mol. Of 925 searches of outer waters on ions that had several, 1 ended over 25 kJ/mol above their middle one, or the lower of two. Such a stray is left out, but wouldn't be noticed in a complex with a ligand, which nearly always has only one. In 189 reactions with no outer waters, ωB97M-V/def2-QZVPPD was 2.9 kJ/mol from the main method on average (4.2% of their free energies' mean size). In 189 reactions with no outer waters, ωB97M-V by Psi4 was 0.9 kJ/mol from the main method on average (1.3% of their free energies' mean size).", "runs": "The runs below include those on rival forms, whose warnings needn't apply to the forms that are used."}, "results": [{"model": "with 12 outer waters", "equation": "[Ce(H₂O)₈]³⁺ + H₃SiO₄⁻ ⇌ [Ce(H₃SiO₄)(H₂O)₇]²⁺ + H₂O", "known_error": "Against 553 binding constants that were measured, or follow from measured constants, ωB97M-V's values with 12 outer waters were 2.5 powers of ten off on average (50% of their mean size), with a mean error of +1.8. The other methods' average misses were: PBE0-D3(BJ) 3.3, r²SCAN-D4 2.9, CCSD(T) 2.5 (on 131). Between like-charged cases that differ only in the ion or the ligand, the 2741 changes were off by 67% of their measured mean size, and 92% of the 1754 of a power of ten or more had the right sign. Within one oxidation state, the 2708 changes were off by 67% of their measured mean size, and 92% of the 1736 of a power of ten or more had the right sign. The check of ωB97M-V, whose marks were 2 powers of ten, 50% and 85%, was missed. For the 270 with a ligand that we class, like this one, as binding by one donor, the mean error was +0.3, with a standard deviation of 1.9. For the 51 with this case's charges, the mean error was +0.3, with a standard deviation of 2.1. For the 12 with this ion, the mean error was +1.8, with a standard deviation of 2.0. For the 5 with this ligand, the mean error was −0.6, with a standard deviation of 1.7.", "scatter": "Independent searches of one solute's outer waters scatter by about 6 kJ/mol, which here is a standard deviation of about 1.4 in the value.", "log₁₀ K of binding": {"ωB97M-V": 5.0, "PBE0-D3(BJ)": 5.1, "r²SCAN-D4": 4.5}, "agreement": "The 3 methods agree in sign, and span 0.6, or 12% of ωB97M-V's value. They share the structures and the model of the water, whose errors aren't in that spread."}, {"model": "with no outer waters", "equation": "[Ce(H₂O)₈]³⁺ + H₃SiO₄⁻ ⇌ [Ce(H₃SiO₄)(H₂O)₇]²⁺ + H₂O", "known_error": "Against 553 binding constants that were measured, or follow from measured constants, ωB97M-V's values with no outer waters were 9.3 powers of ten off on average (185% of their mean size), with a mean error of +9.3. The other methods' average misses were: PBE0-D3(BJ) 10.0, r²SCAN-D4 10.1, LC-ωPBE-D3(BJ) 10.4, CCSD(T) 9.1 (on 188). Between like-charged cases that differ only in the ion or the ligand, the 2741 changes were off by 121% of their measured mean size, and 93% of the 1754 of a power of ten or more had the right sign. Within one oxidation state, the 2708 changes were off by 120% of their measured mean size, and 93% of the 1736 of a power of ten or more had the right sign. The check of ωB97M-V, whose marks were 2 powers of ten, 50% and 85%, was missed. For the 270 with a ligand that we class, like this one, as binding by one donor, the mean error was +6.9, with a standard deviation of 5.1. For the 51 with this case's charges, the mean error was +10.5, with a standard deviation of 5.4. For the 12 with this ion, the mean error was +8.8, with a standard deviation of 4.4. For the 5 with this ligand, the mean error was +8.7, with a standard deviation of 4.0.", "log₁₀ K of binding": {"ωB97M-V": 11.4, "PBE0-D3(BJ)": 12.3, "r²SCAN-D4": 12.7, "LC-ωPBE-D3(BJ)": 11.7}, "agreement": "The 4 methods agree in sign, and span 1.3, or 11% of ωB97M-V's value. They share the structures and the model of the water, whose errors aren't in that spread.", "in_another_continuum": {"ωB97M-V in C-PCM": 22.7}}], "free_energy's_parts_kJ_per_mol": {"ωB97M-V energy in a vacuum": -1323.3, "ωB97M-V SMD solvation": 1230.3, "B3LYP-D4 nuclear motion, with spin and symmetry": 27.9, "total with no outer waters": -65.1, "ωB97M-V change to the model with outer waters": 36.2, "total with 12 outer waters": -28.8}, "species": [{"species": "[Ce(H₂O)₈]³⁺", "spin": "doublet", "spins_tried": ["doublet"], "ωB97M-V_⟨S²⟩": 0.75, "coordination_number": 8, "shape": "square antiprismatic", "bonds_to_the_centre": [{"donor": "H₂O", "B3LYP-D4_lengths_Å": [2.553, 2.557, 2.558, 2.562, 2.57, 2.571, 2.587, 2.587], "ωB97M-V_bond_orders": [0.32, 0.32, 0.32, 0.32, 0.31, 0.31, 0.3, 0.3]}], "ωB97M-V_charges_e": {"Ce": 1.59, "H₂O, on average": 0.18}, "ωB97M-V_spin_on_the_centre": 1.0, "most_positive_proton": {"on": "O", "ωB97M-V_charge_e": 0.432, "B3LYP-D4_bond_length_Å": 0.971}, "ωB97M-V_levels_eV": {"highest filled": -9.406, "lowest empty": 0.148}, "ωB97M-V_dipole_D": 0.64, "ωB97M-V_SMD_solvation_energy_kJ_per_mol": -1853.2, "B3LYP-D4_zero_point_energy_kJ_per_mol": 493.0, "symmetry_number": 8, "searched": {"relaxations by the learned potential": 528, "constitutions ranked by DFT": 22, "forms that DFT began to relax": 13}, "other_forms": [{"form": "[Ce(H₂O)₉]³⁺", "spin": "doublet", "shape": "tricapped trigonal prismatic", "donors": {"H₂O": 9}, "free_energy_above_it_with_no_outer_waters_kJ_per_mol": {"ωB97M-V": -2.5, "PBE0-D3(BJ)": 3.0, "r²SCAN-D4": -5.6, "LC-ωPBE-D3(BJ)": 4.5}}, {"form": "[Ce(H₂O)₇]³⁺", "spin": "doublet", "shape": "capped octahedral", "donors": {"H₂O": 7}, "free_energy_above_it_with_no_outer_waters_kJ_per_mol": {"ωB97M-V": 10.2, "PBE0-D3(BJ)": 6.1, "r²SCAN-D4": 14.4, "LC-ωPBE-D3(BJ)": 4.2}}], "forms_compared_with_outer_waters": {"about": "Each is from its own search, and as DFT left it. ", "forms": [{"form": "[Ce(H₂O)₈]³⁺", "spin": "doublet", "shape": "square antiprismatic", "donors": {"H₂O": 8}}, {"form": "[Ce(H₂O)₉]³⁺", "spin": "doublet", "shape": "capped square antiprismatic", "donors": {"H₂O": 9}}]}, "its_clusters_with_outer_waters": [{"hydrogen_bonds_given_to_the_outer_waters": 15, "hydrogen_bonds_taken_from_them": 6, "ωB97M-V_charge_on_them_e": 0.63, "B3LYP-D4_bonds_to_the_centre_Å": {"H₂O": [2.527, 2.54, 2.597, 2.598, 2.6, 2.601, 2.615, 2.618]}, "ωB97M-V_chemical_potential_less_that_with_no_outer_waters_kJ_per_mol": -4.1}, {"hydrogen_bonds_given_to_the_outer_waters": 15, "hydrogen_bonds_taken_from_them": 2, "ωB97M-V_charge_on_them_e": 0.85, "B3LYP-D4_bonds_to_the_centre_Å": {"H₂O": [2.527, 2.531, 2.538, 2.554, 2.568, 2.568, 2.625, 2.665]}, "ωB97M-V_chemical_potential_less_that_with_no_outer_waters_kJ_per_mol": -20.2}]}, {"species": "H₃SiO₄⁻", "spin": "singlet", "the_ligands'_movable_protons_are_on": {"O": 3}, "most_positive_proton": {"on": "O", "ωB97M-V_charge_e": 0.409, "B3LYP-D4_bond_length_Å": 0.968}, "ωB97M-V_most_negative_donor's_charge_e": -1.24, "ωB97M-V_levels_eV": {"highest filled": -9.673, "lowest empty": 0.75}, "ωB97M-V_dipole_D": 2.56, "ωB97M-V_SMD_solvation_energy_kJ_per_mol": -328.1, "B3LYP-D4_zero_point_energy_kJ_per_mol": 118.1, "symmetry_number": 3, "searched": {"relaxations by the learned potential": 176, "constitutions ranked by DFT": 1, "forms that DFT began to relax": 5}, "its_clusters_with_outer_waters": [{"hydrogen_bonds_given_to_the_outer_waters": 3, "hydrogen_bonds_taken_from_them": 6, "ωB97M-V_charge_on_them_e": -0.26, "ωB97M-V_chemical_potential_less_that_with_no_outer_waters_kJ_per_mol": -28.3}, {"hydrogen_bonds_given_to_the_outer_waters": 3, "hydrogen_bonds_taken_from_them": 6, "ωB97M-V_charge_on_them_e": -0.26, "ωB97M-V_chemical_potential_less_that_with_no_outer_waters_kJ_per_mol": -24.0}, {"hydrogen_bonds_given_to_the_outer_waters": 3, "hydrogen_bonds_taken_from_them": 6, "ωB97M-V_charge_on_them_e": -0.25, "ωB97M-V_chemical_potential_less_that_with_no_outer_waters_kJ_per_mol": -29.5}]}, {"species": "[Ce(H₃SiO₄)(H₂O)₇]²⁺", "spin": "doublet", "spins_tried": ["doublet"], "ωB97M-V_⟨S²⟩": 0.75, "coordination_number": 8, "shape": "dodecahedral", "bonds_to_the_centre": [{"donor": "O of H₃SiO₄", "B3LYP-D4_lengths_Å": [2.302], "ωB97M-V_bond_orders": [0.67]}, {"donor": "H₂O", "B3LYP-D4_lengths_Å": [2.582, 2.599, 2.601, 2.602, 2.603, 2.62, 2.639], "ωB97M-V_bond_orders": [0.3, 0.3, 0.29, 0.28, 0.3, 0.28, 0.27]}], "ωB97M-V_charges_e": {"Ce": 1.48, "H₃SiO₄": -0.5, "H₂O, on average": 0.15}, "ωB97M-V_spin_on_the_centre": 1.01, "the_ligands'_movable_protons_are_on": {"O": 3}, "most_positive_proton": {"on": "O", "ωB97M-V_charge_e": 0.429, "B3LYP-D4_bond_length_Å": 0.97}, "ωB97M-V_levels_eV": {"highest filled": -8.833, "lowest empty": 0.217}, "ωB97M-V_dipole_D": 14.75, "ωB97M-V_SMD_solvation_energy_kJ_per_mol": -920.2, "B3LYP-D4_zero_point_energy_kJ_per_mol": 558.9, "symmetry_number": 1, "searched": {"relaxations by the learned potential": 1320, "constitutions ranked by DFT": 99, "forms that DFT began to relax": 31}, "other_forms": [{"form": "[Ce(H₃SiO₄)(H₂O)₈]²⁺", "spin": "doublet", "shape": "capped square antiprismatic", "donors": {"O of H₃SiO₄": 1, "H₂O": 8}, "the_ligands'_movable_protons_are_on": {"O": 3}, "free_energy_above_it_with_no_outer_waters_kJ_per_mol": {"ωB97M-V": 13.8, "PBE0-D3(BJ)": 16.1, "r²SCAN-D4": 11.7, "LC-ωPBE-D3(BJ)": 19.1}}, {"form": "[Ce(H₃SiO₄)(H₂O)₆]²⁺", "spin": "doublet", "shape": "capped trigonal prismatic", "donors": {"O of H₃SiO₄": 1, "H₂O": 6}, "the_ligands'_movable_protons_are_on": {"O": 3}, "free_energy_above_it_with_no_outer_waters_kJ_per_mol": {"ωB97M-V": 7.7, "PBE0-D3(BJ)": 2.5, "r²SCAN-D4": 10.3, "LC-ωPBE-D3(BJ)": 0.4}}], "B3LYP-D4_harmonic_wavenumbers_cm⁻¹": "15i 29 43 52 57 62 67 73 84 88 97 103 109 113 118 119 125 130 151 163 174 185 201 206 209 211 222 234 238 244 248 252 259 260 264 267 271 274 290 330 350 359 366 376 386 391 392 395 421 436 458 690 725 777 798 825 855 874 910 1032 1561 1562 1564 1565 1569 1585 1587 3470 3487 3757 3758 3759 3760 3762 3805 3806 3809 3812 3813 3836 3837 3838 3840 3842", "B3LYP-D4_atoms_Å": "Ce 0.000 0.000 0.000; O 1.623 -1.544 -0.529; Si 3.203 -1.622 -0.638; O 3.858 -3.045 -1.141; O 3.693 -0.503 -1.760; O 3.809 -1.228 0.861; O -2.521 0.359 0.690; O 1.844 0.500 1.761; O 1.728 1.407 -1.345; O -0.310 2.492 0.680; O -1.402 -2.076 -0.770; O -0.492 -1.331 2.179; O -1.161 0.604 -2.226; H -3.001 1.027 0.175; H -1.174 2.896 0.502; H -0.930 -2.922 -0.727; H -2.047 0.235 -2.371; H 3.780 -3.816 -0.558; H -1.011 -2.138 2.034; H 2.135 1.424 1.804; H 1.377 1.856 -2.129; H 4.767 -1.182 0.998; H 4.639 -0.352 -1.911; H 2.491 0.870 -1.657; H 2.657 -0.030 1.593; H 0.303 -1.622 2.654; H -2.251 -2.230 -0.326; H -2.673 0.600 1.618; H 0.345 3.122 0.338; H -1.234 1.546 -2.445", "its_clusters_with_outer_waters": [{"hydrogen_bonds_given_to_the_outer_waters": 13, "hydrogen_bonds_taken_from_them": 7, "ωB97M-V_charge_on_them_e": 0.43, "B3LYP-D4_bonds_to_the_centre_Å": {"O of H₃SiO₄": [2.376], "H₂O": [2.568, 2.581, 2.595, 2.605, 2.621, 2.651, 2.674]}, "ωB97M-V_chemical_potential_less_that_with_no_outer_waters_kJ_per_mol": -12.2}], "the_first_cluster's_B3LYP-D4_atoms_Å": "Ce 0.000 0.000 0.000; O 1.794 -1.452 -0.562; Si 3.377 -1.449 -0.403; O 4.163 -2.760 -1.014; O 3.972 -0.158 -1.252; O 3.730 -1.282 1.207; O -2.379 0.156 0.955; O 1.761 0.615 1.804; O 1.794 1.545 -1.243; O -0.469 2.469 0.844; O -1.355 -2.055 -0.902; O -0.209 -1.557 2.048; O -1.276 0.932 -2.071; H -3.242 0.096 0.485; H -0.943 2.429 1.709; H -0.708 -2.655 -1.355; H -2.001 0.338 -2.377; H 4.019 -3.620 -0.592; H -0.943 -2.203 1.920; H 2.097 1.521 1.649; H 1.494 1.747 -2.164; H 4.681 -1.194 1.492; H 4.910 0.077 -1.192; H 2.638 1.050 -1.341; H 2.543 0.023 1.777; H 0.601 -2.081 2.283; H -1.718 -2.567 -0.136; H -2.479 0.803 1.684; H 0.378 2.944 0.991; H -1.707 1.787 -1.805; O -2.296 -3.222 1.369; H -2.269 -4.185 1.472; H -3.253 -2.958 1.435; O -3.193 -0.985 -2.527; H -2.565 -1.549 -2.003; H -3.405 -1.476 -3.335; O 0.710 1.821 -3.728; H 0.498 2.714 -4.041; H -0.114 1.496 -3.293; O 2.169 3.209 0.856; H 2.736 3.993 0.833; H 2.180 2.810 -0.046; O 2.054 -2.882 2.712; H 2.741 -2.329 2.275; H 2.235 -2.811 3.662; O -2.238 3.253 -1.078; H -1.588 3.139 -0.343; H -1.954 4.047 -1.554; O -1.979 1.932 3.029; H -1.516 1.278 3.617; H -2.530 2.487 3.600; O -4.722 -0.315 -0.395; H -4.330 -0.544 -1.274; H -5.404 0.352 -0.562; O 6.299 -1.006 1.886; H 6.442 -0.314 2.552; H 6.693 -1.804 2.273; O 0.704 -3.438 -1.963; H 1.213 -2.715 -1.499; H 0.845 -3.286 -2.910; O -0.668 -0.044 4.311; H 0.208 0.236 4.618; H -0.489 -0.603 3.515; O -4.880 -2.426 1.385; H -5.171 -2.069 2.238; H -4.909 -1.660 0.763"}], "run_times": ["a search by a learned potential (OrbMol-v2, with a cheap continuum), with single points by B3LYP-D4 in C-PCM water in PySCF, 3 runs (3 to 31 atoms): 18 to 640 s each on 8 vCPUs (AMD EPYC).", "relaxation of the likeliest forms by B3LYP-D4 in C-PCM water, in PySCF, 8 runs (24 to 33 atoms): 394 to 6,106 s each on 16 vCPUs (AMD EPYC, Intel Xeon).", "a search by a learned potential (OrbMol-v2, with a cheap continuum), with single points and forces by B3LYP-D4 in C-PCM water in PySCF (31 atoms): 680 s on 8 vCPUs (AMD EPYC).", "a search by a learned potential (OrbMol-v2, with a cheap continuum and a closed-shell stand-in for the centre), with single points by B3LYP-D4 in C-PCM water in PySCF (28 atoms): 506 s on 8 vCPUs (AMD EPYC).", "a search by a learned potential (OrbMol-v2, with a cheap continuum and a closed-shell stand-in for the centre), with single points and forces by B3LYP-D4 in C-PCM water in PySCF (28 atoms): 740 s on 8 vCPUs (AMD EPYC).", "relaxation of the likeliest forms by B3LYP-D4 in C-PCM water, in PySCF (19 atoms): 372 s on 8 vCPUs (AMD EPYC).", "relaxation of the likeliest forms by B3LYP-D4 in C-PCM water, in PySCF, 2 runs (3 to 8 atoms): 17 to 177 s each on 4 vCPUs (AMD EPYC).", "vibrations by B3LYP-D4 in C-PCM water, in PySCF, 2 runs (3 to 8 atoms): 5 to 91 s each on 4 vCPUs (AMD EPYC).", "def2-TZVPD single points in PySCF, in four functionals in SMD water, and in ωB97M-V also in C-PCM and a vacuum, 7 runs (3 to 25 atoms): 11 to 1,155 s each on 4 vCPUs (AMD EPYC, Intel Xeon).", "def2-TZVPD single points in PySCF, in four functionals in SMD water, and in ωB97M-V also in C-PCM and a vacuum, 16 runs (24 to 33 atoms): 671 to 2,119 s each on 8 vCPUs (AMD EPYC, Intel Xeon).", "vibrations by B3LYP-D4 in C-PCM water, in PySCF, 7 runs (27 to 33 atoms): 815 to 1,226 s each on 32 vCPUs (AMD EPYC, Intel Xeon).", "vibrations by B3LYP-D4 in C-PCM water, in PySCF, 2 runs (22 to 25 atoms): 736 to 1,107 s each on 16 vCPUs (AMD EPYC).", "a search of outer waters by a learned potential (OrbMol-v2, with a cheap continuum), 9 runs (44 to 69 atoms): 609 to 2,115 s each on 32 vCPUs (AMD EPYC, Intel Xeon).", "relaxation with outer waters by B3LYP-D4 in C-PCM water, in PySCF, 12 runs (61 to 69 atoms): 1,302 to 5,178 s each on 32 vCPUs (AMD EPYC, Intel Xeon).", "a search of outer waters by a learned potential (OrbMol-v2, with a cheap continuum), with a closed-shell stand-in for the centre, 6 runs (61 to 69 atoms): 1,316 to 2,475 s each on 32 vCPUs (AMD EPYC, Intel Xeon).", "def2-TZVPD single points in PySCF, in three functionals in SMD water, 5 runs (61 to 66 atoms): 1,321 to 2,018 s each on 32 vCPUs (AMD EPYC, Intel Xeon).", "vibrations with outer waters by B3LYP-D4 in C-PCM water, in PySCF, 21 runs (44 to 66 atoms): 1,371 to 4,099 s each on 32 vCPUs (AMD EPYC, Intel Xeon).", "relaxation with outer waters by B3LYP-D4 in C-PCM water, in PySCF, 3 runs (44 atoms): 348 to 768 s each on 16 vCPUs (AMD EPYC, Intel Xeon).", "def2-TZVPD single points in PySCF, in three functionals in SMD water, 3 runs (44 atoms): 546 to 598 s each on 16 vCPUs (AMD EPYC, Intel Xeon).", "a search by a learned potential (OrbMol-v2, with a cheap continuum), with single points by B3LYP-D4 in C-PCM water in PySCF (33 atoms): 638 s on 16 vCPUs (AMD EPYC).", "a search by a learned potential (OrbMol-v2, with a cheap continuum), with single points and forces by B3LYP-D4 in C-PCM water in PySCF, 2 runs (30 to 33 atoms): 1,242 to 2,510 s each on 16 vCPUs (Intel Xeon).", "a search by a learned potential (OrbMol-v2, with a cheap continuum and a closed-shell stand-in for the centre), with single points by B3LYP-D4 in C-PCM water in PySCF (33 atoms): 1,062 s on 16 vCPUs (Intel Xeon).", "a search by a learned potential (OrbMol-v2, with a cheap continuum and a closed-shell stand-in for the centre), with single points and forces by B3LYP-D4 in C-PCM water in PySCF, 2 runs (33 atoms): 2,097 to 2,271 s each on 16 vCPUs (AMD EPYC).", "def2-TZVPD single points in PySCF, in three functionals in SMD water (69 atoms): 1,635 s on 60 vCPUs (Intel Xeon)."]}